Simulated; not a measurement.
{"formula": "LiN3O4·2H2O", "space_group": "C2/c", "property": "refractive index and optical absorption", "method": {"name": "r²SCAN+rVV10 by independent particles, moved to HSE06's gap, without excitons, local fields, phonons or spin–orbit coupling", "program": "dft", "known_error": "In our tests on 54 crystals with direct gaps over 1.2 eV, it missed the refractive index measured below the gap by 3% on average, while Abbe numbers were about a quarter too high, and absorption near the edge was often only half the measured."}, "notes": ["Local fields would lower the index and the absorption most for light polarised perpendicular to its chains.", "Coordinates of k are in the reciprocal axes of the conventional cell.", "The remaining notes are on the crystal's structure and ground state.", "The gap in r²SCAN+rVV10 is typically 20 to 30% too narrow, by our tests."], "values": {"refractive_index_at_long_wavelengths": 1.68, "electronic_permittivity": 2.81, "refractive_index_at_589_nm": 1.72, "refractive_index_at_589_nm_by_polarisation": {"nearly perpendicular to the ab plane": 1.42, "along b": 1.81, "at 6° from a": 1.89}, "birefringence_at_long_wavelengths": 0.412, "birefringence_at_589_nm": 0.468, "abbe_number": 22, "onset_of_direct_absorption_at_1_per_μm_eV": 4.77, "onset_above_band_gap_eV": 0.01, "onset_of_direct_absorption_at_10_per_μm_eV": 4.78, "direct_absorption_at_589_nm_per_μm": 0, "efficiency_of_an_ideal_solar_cell_0.5_μm_thick_by_direct_absorption_percent": 0.0}, "structure": {"cell": {"a": 12.435, "b": 7.613, "c": 6.027, "beta": 115.38}, "sites": [["Li", "4e", 0, 0.0711, 0.25], ["N", "4e", 0, 0.5329, 0.25], ["N", "8f", 0.0975, 0.44, 0.2683], ["H", "8f", 0.1163, 0.2119, 0.7306], ["H", "8f", 0.1815, 0.0505, 0.695], ["O", "8f", 0.1031, 0.0916, 0.6717], ["O", "8f", 0.106, 0.2808, 0.2553], ["O", "8f", 0.1805, 0.4578, 0.7941]], "relaxed_in": "r²SCAN+rVV10", "starting_structure": "a measured one from the Crystallography Open Database"}, "ground_state": {"method": "r²SCAN+rVV10", "program": "dft", "energy_above_hull_meV_per_atom": 154, "magnetic_order": "none"}, "notes_on_the_results": {"notes": ["Every transition is moved up by 1.14 eV, which makes the least direct gap 4.77 eV, as in HSE06. That is also its band gap, to within 0.02 eV.", "The transition across r²SCAN+rVV10's least direct gap, at a point near k = (0.4, 0, −0.17), is weak: its Kane energy 2|p|²/m is 0.67 eV, as a mean over polarisations. The first transition at that point whose mean Kane energy is 1 eV or more lies 1.26 eV higher. But absorption is strong just above that gap, so the transition across the least direct gap doesn't describe the edge.", "The polarisations' onsets lie close together: their spread, from where one reaches 1 per μm to where all do, is 0.04 eV.", "Up to 12 eV, the mean ε₂, smoothed by 0.1 eV, has 6 peaks, of which the lowest in energy and the most prominent are 4.5 at 5.1 eV, 4.0 at 6.0 eV, 1.5 at 7.0 eV and 1.4 at 7.9 eV.", "The onsets share the error of HSE06's gap. In our tests on crystals other than halides to which it gave 4 to 6 eV, HSE06 missed 14 measured band gaps by 0.4 eV on average, nearly always too narrow, and 28 edges of absorption by as much, either way.", "The remaining notes are on the crystal's structure and ground state.", "Its volume ends 7% smaller than in the measured structure from which it began. The calculation leaves out thermal and zero-point expansion."]}, "run_times": {"this_property": ["HSE06 single point with band energies (28 atoms, 3×3×3 k-mesh, bands at 10 k-points): 21 s on 16 vCPUs (Intel Xeon).", "r²SCAN+rVV10 single point with independent-particle optics (28 atoms, 72 k-points, 36-point k-mesh for the optics, 123 bands, k·p interpolation between the k-points): 15 s on 16 vCPUs (AMD EPYC).", "r²SCAN+rVV10 single point with independent-particle optics (28 atoms, 72 k-points, 1 k-point for the optics, 42 empty bands): 15 s on 16 vCPUs (AMD EPYC).", "Together these used 14 vCPU-minutes."]}}